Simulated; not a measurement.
{"formula": "Ca2Pd5InAl2", "space_group": "P4/mbm", "property": "electric field gradients and quadrupole couplings", "method": {"name": "r²SCAN", "program": "our DFT code", "known_error": "In our tests on 74 crystals, 83 quadrupole couplings of various elements lay typically 10% from the measured ones, and within 25% four times in five, though small ones can be far off."}, "notes": ["The gradients are for atoms at rest. Vzz is the tensor's principal value of largest size. A coupling is the size of eQVzz/h, for the isotope's tabulated quadrupole moment Q (Stone, IAEA, INDC(NDS)-0833, 2021). A site's number counts its element's sites in the structure's order.", "Spin–orbit coupling is left out, which can move the gradients at and beside In. In our tests it moved some heavy elements' by next to nothing, and Bi's in Bi₂Se₃ by over half."], "caution": "Some of these results are doubtful; see the notes after them.", "structure": {"cell": {"a": 10.269, "c": 3.456}, "sites": [["Ca", "4g", 0.1762, 0.6762, 0], ["Pd", "2c", 0, 0.5, 0.5], ["Pd", "8j", 0.0636, 0.2096, 0.5], ["In", "2a", 0, 0, 0], ["Al", "4g", 0.3777, 0.8777, 0]], "relaxed_in": "r²SCAN", "starting_structure": "a calculated one from the Alexandria database"}, "values": {"sites": {"Ca": {"Vzz_1e21_V_per_m2": 2.75, "asymmetry": 0.85, "isotope": "43Ca", "quadrupole_coupling_size_MHz": 2.72, "highest_NQR_line_MHz": 0.538}, "Pd1": {"Vzz_1e21_V_per_m2": 3.32, "asymmetry": 0.36, "isotope": "105Pd", "quadrupole_coupling_size_MHz": 52.9, "highest_NQR_line_MHz": 15.5}, "Pd2": {"Vzz_1e21_V_per_m2": -3.14, "asymmetry": 0.51, "isotope": "105Pd", "quadrupole_coupling_size_MHz": 50.1, "highest_NQR_line_MHz": 14.4}, "In": {"Vzz_1e21_V_per_m2": 4.39, "asymmetry": 0.0, "isotope": "115In", "quadrupole_coupling_size_MHz": 82.0, "highest_NQR_line_MHz": 13.7}, "Al": {"Vzz_1e21_V_per_m2": -0.98, "asymmetry": 0.25, "Vzz_axis": "along c", "isotope": "27Al", "quadrupole_coupling_size_MHz": 3.47, "highest_NQR_line_MHz": 1.03}}}, "ground_state": {"method": "r²SCAN", "program": "our DFT code", "energy_above_hull_meV_per_atom": 64, "magnetic_order": "none"}, "notes_on_the_results": {"notes": ["By Löwdin's projections, Al's p orbital along the axis of Vzz holds 0.77 electrons, and the two across it 0.79 each on average. These counts move charge from anions to cations, so they compare only between sites with like neighbours, and to about 0.03 electron. In our tests an imbalance of under 0.2 electron followed the gradient poorly.", "The gradient at Pd1 and Pd2 is what is left of large parts that cancel. In our repeats of gradients over 0.3 × 10²¹ V/m² that passed our other checks, our DFT code's and VASP's sizes differed by over a quarter at 3 of 36 sites of Pd and 12 of 55 of Pt.", "At Ca, Pd1, Pd2 and In, a coarser mesh of k-points may change the gradient by up to a quarter, or by 0.04 × 10²¹ V/m² where it is small.", "Where the asymmetry is near 1, Vzz's sign and axis say little."]}, "run_times": {"this_property": ["Our DFT code, r²SCAN single point with electric field gradients, 2 runs (20 atoms): 19 s (252 k-points) and 22 s (550 k-points) on 16 vCPUs (Intel Xeon).", "Our DFT code, r²SCAN single point (20 atoms, 256 k-points): 31 s on 16 vCPUs (Intel Xeon).", "Together these used 19 vCPU-minutes."]}}